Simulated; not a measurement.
{"property": "migration barrier, by several methods", "host": "Si3N4", "host_structure": "β-phase", "defect": "interstitial Zr", "charge": 2, "unpaired_electrons": 2, "definition": "The highest point of the lowest path that was found on which the guest can travel without end in at least one direction, counted from the defect's lowest form (a form is a relaxed local minimum), at a fixed charge and spin. As for diffusion in equilibrium, the path needn't pass through that form, though a guest that starts there has to get out of it first. The guest may take a host atom's site while that atom stays beside it (within 3.3 Å for the lowest form, unless the path has a lower one, and about 4.3 Å on the way, or 0.3 Å more in the larger cell). It leaves out the energy to form the defect, and any trapping at others. That path is r²SCAN's, for travel along [0 0 1]. A rough first look in r²SCAN tried the charges +4, +3 and +2. This one was taken as the lowest of those over part of the gap. It needn't be the stable one at a given Fermi level.", "in_every_method": "The structures are r²SCAN's, in fixed supercells on the host's r²SCAN lattice, and the other methods' values are at those. A method shares the doubts of those that it builds on. There is no zero-point, thermal or spin–orbit term, and the two functionals have no added dispersion term. The number of unpaired electrons is held. A charged cell has a uniform background, and no correction, which would nearly cancel in a barrier.", "check_against_measurements": "Only the two functionals were set against measurements of anything like this defect. The search can miss a lower form or path, which no later method would mend, and a measured barrier can include trapping or be along a harder direction.", "methods": [{"method": "r²SCAN", "program": "dft", "how": "Plane-wave PAW DFT, on the host's r²SCAN lattice, with the supercell fixed and all atoms free. Forms were relaxed from many starts and joined by climbing-image elastic bands, in r²SCAN at 420 eV, in 126 sites with one mean-value k-point. The search then went on from its low forms and hops in 280 sites with the Γ point. In all it took 79 relaxations and 46 bands in r²SCAN. r²SCAN's barrier is from single points on the deciding structures, at 520 eV with one mean-value k-point. Those runs were made earlier, and aren't among the times below.", "known_error": "It missed 10 loosely measured barriers of interstitials, most in nitrides, by 0.43 eV on average (at worst 1.15 too low).", "barrier_eV": 0.73}, {"method": "HSE06", "program": "dft", "how": "r²SCAN's value, plus the change from r²SCAN to HSE06 in self-consistent single points, in 126 sites at 520 eV with one mean-value k-point.", "known_error": "With its own structures it did about as well as r²SCAN on those.", "barrier_eV": 0.78}, {"method": "RPA+ on r²SCAN's orbitals", "program": "dft", "how": "r²SCAN's value, plus the change from r²SCAN to exact exchange with random-phase correlation and a local short-range correction, evaluated once on r²SCAN's orbitals. That is for the whole cell of 126 sites at 500 eV, without the cores' correlation, at the one k-point (½, ½, 0).", "known_error": "It wasn't checked on this sort of defect, and was no nearer than r²SCAN to other guests' measured barriers. Another k-point moved its change by up to 0.24 eV in a test with a small gap, and by 0.03 or less in four others.", "barrier_eV": 0.69, "each_run_with_its_scf": ["39.7 minutes on 32 vCPUs, with 32 GiB", "37.9 minutes on 32 vCPUs, with 32 GiB"]}, {"method": "RPA+ on HSE06's orbitals", "program": "dft", "how": "HSE06's value, plus the change from HSE06 to exact exchange with random-phase correlation and a local short-range correction, evaluated once on HSE06's orbitals. That is for the whole cell of 126 sites at 500 eV, without the cores' correlation, at the one k-point (½, ½, 0).", "known_error": "It wasn't checked on this sort of defect, and was no nearer than r²SCAN to other guests' measured barriers. Other k-points moved its change by up to 0.05 eV in five hops in Si and Ge.", "barrier_eV": 0.7, "each_run_with_its_scf": ["42.1 minutes on 32 vCPUs, with 43 GiB", "49.1 minutes on 32 vCPUs, with 43 GiB"]}, {"method": "CCSD(T) embedded in RPA+", "program": "dft", "how": "The value in RPA+ on HSE06's orbitals, plus the change when coupled cluster with singles, doubles and perturbative triples replaces it for 58 electrons on and around 1 Zr and 6 N, in the same cell and at the same k-point. It keeps about 8 to 11 virtual natural orbitals for each occupied one, with an MP2 correction for more. The rest of the crystal stays in RPA+.", "known_error": "It wasn't checked on this sort of defect, and was no nearer than r²SCAN to other guests' measured barriers. A larger region or more virtual orbitals moved it by up to 0.03 eV in five simple closed-shell hops.", "doubts": ["Some of these results are doubtful; see the notes after them."], "barrier_eV": 0.75, "each_run_with_its_scf_and_rpa": ["121.7 minutes on 60 vCPUs, with 89 GiB", "127.0 minutes on 60 vCPUs, with 90 GiB"], "notes_on_the_results": {"doubts": ["The program warned of embedding_open_shell_cut, as given below."]}}], "warnings_in_those_runs": {"correlation_precision": "With these settings, the correlated method runs partly below double precision.", "embedding_open_shell_cut": "Energy differences, such as spin gaps, can be wrong by several tenths of an eV."}, "structures": {"about": "r²SCAN's places in the smaller cell, in Å, of the atoms near the change, at the minimum and then at the saddle, where like atoms are paired by nearness. The saddle needn't lie beside the minimum, so the arrows needn't show a single hop, and an atom's periodic image may be nearer to the guest than the place that is shown. A star marks CCSD(T)'s region.", "unit_cell_ang": [[7.605, 0.0, 0.0], [-3.803, 6.587, 0.0], [0.0, 0.0, 2.906]], "supercell_ang": [[0.0, 0.0, 8.717], [0.0, 13.173, 0.0], [-11.408, -6.587, 0.0]], "atoms": ["Zr* 0.00 0.00 0.00 → -0.07 0.21 -0.72", "N* -0.99 2.11 -0.71 → -1.09 2.22 -0.73", "N* 2.32 -0.20 -0.71 → 2.32 -0.20 -0.73", "N* -1.33 -1.91 -0.72 → -1.29 -1.91 -0.73", "N* 0.99 -2.11 0.71 → 1.04 -2.21 0.72", "N* -2.32 0.20 0.72 → -2.30 0.21 0.69", "N* 1.33 1.91 0.72 → 1.32 1.90 0.68", "N 1.37 1.97 -2.18 → 1.32 1.90 -2.14", "N -2.39 0.20 -2.18 → -2.30 0.21 -2.14", "Si -2.50 1.17 -0.75 → -2.58 1.21 -0.73", "Si 2.26 1.58 -0.75 → 2.30 1.59 -0.73", "Si 0.24 -2.74 -0.75 → 0.26 -2.79 -0.73", "Si -2.26 -1.58 0.75 → -2.21 -1.55 0.74", "Si 2.50 -1.17 0.75 → 2.44 -1.18 0.74", "Si -0.24 2.74 0.75 → -0.25 2.73 0.75", "Si -0.21 2.69 -2.20 → -0.25 2.73 -2.20", "N 1.02 -2.17 -2.18 → 1.04 -2.21 -2.17", "Si -2.23 -1.53 -2.20 → -2.21 -1.55 -2.20", "Si 2.44 -1.16 -2.20 → 2.44 -1.18 -2.20", "N -1.37 -1.97 2.18 → -1.36 -1.97 2.18", "N 2.39 -0.20 2.18 → 2.38 -0.21 2.18", "N -1.02 2.17 2.18 → -1.03 2.19 2.19"]}, "run_times": ["r²SCAN single point, in the DFT code, 2 runs (127 atoms): 15 to 16 s each on 16 vCPUs (AMD EPYC).", "HSE06 single point, in the DFT code, 2 runs (127 atoms): 101 to 107 s each on 16 vCPUs (AMD EPYC).", "RPA+ single point on r²SCAN's orbitals, in the DFT code, 2 runs (127 atoms): 2,273 to 2,381 s each on 32 vCPUs (AMD EPYC).", "RPA+ single point on HSE06's orbitals, in the DFT code, 2 runs (127 atoms): 2,529 to 2,950 s each on 32 vCPUs (AMD EPYC).", "CCSD(T) within RPA+ single point on HSE06's orbitals, in the DFT code, 2 runs (127 atoms): 7,301 to 7,623 s each on 60 vCPUs (Intel Xeon)."]}